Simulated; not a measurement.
{"formula": "LaCr3Ti4O12", "space_group": "Im-3", "property": "electric field gradients and quadrupole couplings", "method": {"name": "r²SCAN+U (U = 1 eV on Cr and 1.4 eV on Ti)", "program": "dft", "known_error": "In our tests on 74 crystals, none a known magnet or with a U, 83 quadrupole couplings lay typically 10% from the measured ones, but small ones can be far off, and in four salts with nearly degenerate d orbitals Fe's Mössbauer splittings were mostly 1.6 to 3 times too large."}, "notes": ["The gradients are for atoms at rest. Vzz is the tensor's principal value of largest size. A coupling is the size of eQVzz/h, for the isotope's tabulated quadrupole moment Q (Stone, IAEA, INDC(NDS)-0833, 2021).", "The gradients are those of the magnetic state, whose order, uneven filling of the orbitals or slight distortion can give a site a gradient or an asymmetry that the structure's symmetry forbids. Where it makes a site's atoms differ, the largest is given. An NQR line leaves out the hyperfine field of that order, which would split it.", "The remaining notes are on the crystal's structure and ground state.", "r²SCAN+U can choose the wrong magnetic order, or give one to a crystal that really has none."], "caution": "Some of these results are doubtful; see the notes after them.", "structure": {"cell": {"a": 7.544}, "sites": [["La", "2a", 0, 0, 0], ["Cr", "6b", 0, 0.5, 0.5], ["Ti", "8c", 0.25, 0.25, 0.25], ["O", "24g", 0, 0.1822, 0.2989]], "relaxed_in": "r²SCAN+U (U = 1 eV on Cr and 1.4 eV on Ti)", "starting_structure": "a calculated one from the Open Quantum Materials Database"}, "values": {"sites": {"La": {"Vzz_1e21_V_per_m2": 0.0}, "Cr": {"Vzz_1e21_V_per_m2": 1.66, "asymmetry": 0.81, "isotope": "53Cr", "quadrupole_coupling_size_MHz": 6.04, "highest_NQR_line_MHz": 3.33}, "Ti": {"Vzz_1e21_V_per_m2": -2.71, "asymmetry": 0.0, "Vzz_axis": "along ⟨111⟩", "isotope": "49Ti", "quadrupole_coupling_size_MHz": 16.2, "highest_NQR_line_MHz": 3.46}, "O": {"Vzz_1e21_V_per_m2": -1.62, "asymmetry": 0.21, "isotope": "17O", "quadrupole_coupling_size_MHz": 1.0, "highest_NQR_line_MHz": 0.299}}}, "ground_state": {"method": "r²SCAN+U", "program": "dft", "energy_above_hull_meV_per_atom": 29, "magnetic_order": "ferromagnetic", "kind_of_order_is_decided_in_this_method": false}, "notes_on_the_results": {"notes": ["Among the atoms of Ti, Vzz lies along 4 different directions.", "At Cr and O, a coarser mesh of k-points may change the gradient by up to a quarter, or by 0.04 × 10²¹ V/m² where it is small.", "Where the asymmetry is near 1, Vzz's sign and axis say little.", "The remaining notes are on the crystal's structure and ground state.", "The lowest calculated mixture of competing phases rests on the fitted energy of Cr, with which that metal's compounds are usually off by 0.1 eV for each of its atoms, and seldom by over 0.3. Alloys and other metal-rich compounds of Cr are left out in r²SCAN+U, and one of them might lower the mixture.", "The magnetic order is undecided, since the lowest states are too close to rank with confidence.", "The electrons with a U may settle in several states, and this is the lowest that a search found in this cell.", "The crystal comes out as a metal with its U, which suits insulators: a U favours moments, and an order of charges or orbitals that would open a gap can be missed."]}, "run_times": {"this_property": ["r²SCAN+U single point with electric field gradients, 2 runs (20 atoms, spin-polarised): 19 s (8×8×8 k-mesh) and 28 s (864 k-points) on 16 vCPUs (AMD EPYC)."]}}